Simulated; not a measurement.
{"formula": "Ag2SnTeSe2", "space_group": "Cmc2_1", "property": "point defect", "of": {"defect": "Ag on Sn's site"}, "method": {"name": "r²SCAN+rVV10 supercell at one k-point, searched from several starting structures in PBEsol, corrected for its size, and set against HSE06's band edges", "program": "VASP 6.6.1, with our DFT code for the band edges and the permittivity, and pydefect 0.10.1 for the correction"}, "notes": ["Where Ag has a partly filled d or f shell, its levels are less sure, since r²SCAN misplaces such a shell.", "The remaining notes are on the crystal's structure and ground state.", "The ground state's two gaps alone don't show whether spin–orbit coupling has inverted the bands.", "r²SCAN+rVV10 puts Cu's and Ag's filled d levels too high, so such a compound's gap is typically 0.6 to 1.1 eV too narrow, and can close."], "caution": "Some of these results are doubtful; see the notes after them.", "structure": {"cell": {"a": 12.781, "b": 7.557, "c": 7.246}, "sites": [["Ag", "8b", 0.1724, 0.1549, 0], ["Sn", "4a", 0, 0.3161, 0.4534], ["Te", "4a", 0, 0.3271, 0.8446], ["Se", "8b", 0.1682, 0.1672, 0.3611]], "relaxed_in": "r²SCAN+rVV10", "starting_structure": "a calculated one from the Alexandria database"}, "values": {"host_band_gap_eV": 0.75, "stable_charges": [0, -1, -2], "further_charges_may_be_stable": true, "transition_levels": [{"charges": "0/-1", "above_valence_band_eV": null, "below_conduction_band_eV": null}, {"charges": "-1/-2", "above_valence_band_eV": null, "below_conduction_band_eV": null}], "formation_energy_with_fermi_level_at_valence_band_top_eV": {"+1": 1.99, "0": 1.57, "-1": null, "-2": 2.23, "-3": 3.51}, "formation_energy_with_fermi_level_in_mid_gap_eV": null, "growth_for_these_energies": {"favours_the_defect": "most", "chemical_potentials_from_elements_at_0_K_eV": {"Ag": -0.12, "Sn": -1.05}, "in_equilibrium_with": ["the phases into which the crystal would decompose, in its place", "elemental Te", "solid Ag₂Te from the Materials Project", "solid SnSe₂ from the Materials Project", "solid Ag₈SnSe₆ from the Materials Project"]}, "opposite_growth": {"chemical_potentials_from_elements_at_0_K_eV": {"Ag": -0.1, "Sn": -0.64}, "in_equilibrium_with": ["the phases into which the crystal would decompose, in its place", "solid Ag₂Te from the Materials Project", "solid SnSe₂ from the Materials Project", "solid AgSnSe₂ from the Materials Project", "solid AgSnTe₂ (structure by analogy)"], "adds_to_formation_energy_eV": 0.39}, "unpaired_electrons": {"0": 1, "-1": 2, "-2": 1}}, "ground_state": {"method": "r²SCAN+rVV10", "program": "our DFT code", "energy_above_hull_meV_per_atom": 61, "magnetic_order": "none"}, "notes_on_the_results": {"notes": ["Charges from +3 to −3 were calculated, in a supercell of 48 atoms whose images lie 10.5 Å apart. There, at one mean-value k-point, away from Γ, VASP relaxed 25 defect structures with PBEsol, and then, with r²SCAN+rVV10, the best at each charge that the defect held. A relaxation stops, often at its first step in the second functional, once it is predicted to gain under 4 meV more in the first or 8 meV in the second, and that gain is counted. One that runs out of steps may have up to 50 meV left. The size correction (after Kumagai and Oba) uses a static permittivity of 10.7 to 12.9 by axis, from our DFT code's perturbation theory with r²SCAN. That functional gives this crystal a direct gap of only 0.27 eV, so the permittivity is a rough one, from a coarse k-mesh that avoids the points of high symmetry.", "Aligned by the mean electrostatic potential, HSE06's valence-band top lies 0.31 eV below r²SCAN+rVV10's, and its conduction-band bottom 0.21 eV above r²SCAN+rVV10's, whose gap is 0.22 eV with the supercell's settings. These values leave out spin–orbit coupling, which narrows the ground state's gap by 0.09 eV. Unless it is said below, a deep level stays put while those edges move, so its depth changes by that edge's shift.", "At a charge of −1 the hole has a wide orbital made of the band's own states, so that hole's energy is counted from the valence-band top, and moves with it from r²SCAN to HSE06. It isn't clear whether one of its orbitals shifts with a band edge from r²SCAN to HSE06, which leaves its donor level, its acceptor level, its formation energy and its level (−1/−2) unsettled.", "At a charge of −2, with one unpaired electron and 51% of the atoms' spin on one Ag, two Se and one Te, it has 2 Se at 2.49 Å and 2 Te at 2.80 to 2.96 Å, where Sn had 2 Se at 2.52 Å and 2 Te at 2.81 to 2.84 Å, and lies 0.5 Å off the site. At a charge of −1, with two unpaired electrons and 45% of the atoms' spin on two Se, one Ag and one Te, it has 2 Se at 2.53 Å and 2 Te at 2.73 to 2.80 Å, where Sn had 2 Se at 2.52 Å and 2 Te at 2.81 to 2.84 Å. At a charge of 0, with one unpaired electron and 36% of the atoms' spin on two Se, it has 2 Te at 2.61 to 2.71 Å and 2 Se at 2.70 to 2.76 Å, where Sn had 2 Se at 2.52 Å and 2 Te at 2.81 to 2.84 Å, and lies 0.9 Å off the site, and 2 Se atoms have moved 0.9 to 1.1 Å off their sites, and two Se have formed a bond of 2.40 Å.", "These energies put the crystal 61 meV per atom above its competing phases of other formulas, so it is taken as level with them, which narrows the chemical potentials' range or fixes them.", "At a charge of −2 the defect can capture a hole from the valence-band top, which frees 0.42 eV. Its luminescence isn't settled, since its level (−1/−2) turns on whether one of its orbitals moves with a band edge, which is in doubt, so these numbers are only for information. The atoms then move, by 7.7 amu^½ Å in mass-weighted distance, and give 0.09 eV to phonons, so the emission peaks at 0.33 eV. They relax too little within the cell for the phonons' energy to be told from noise, but by a classical estimate the band is 0.16 eV wide at half its height at 300 K. As it came, that energy is 9 meV, for a Huang–Rhys factor of 10.0, which is only for information. The two states' parabolas cross 0.30 eV up, which is the classical barrier to capture without light. Any error in HSE06's gap passes into these energies.", "The closed shell at a charge of −3 didn't come out stable, but may be, since in r²SCAN the size correction and the valence-band top's move to HSE06's come to over two thirds of its level's height.", "These numbers aren't settled, and are only for information. With the Fermi level at the valence-band top, the formation energy came out at 1.81 eV at a charge of −1. Counted from the valence-band top, the runs put the level (0/−1) at 0.24 eV and the level (−1/−2) at 0.42 eV. In mid-gap the formation energy came out at 1.44 eV.", "No growth is in equilibrium with so unstable a crystal. Its own atoms' chemical potentials are on average 0.06 eV higher than those that are used, and one element's may be many times that, which would shift the formation energies, but not the levels.", "At a charge of +1, where it isn't stable, the last carriers may be the band's own, which only so small a cell holds near the defect. The size correction reaches 1.5 eV, so the energy at a charge of −3 is less sure. Each charge's spin was chosen at a k-point that splits degenerate levels, and in PBEsol unless another came close there, so a higher one may be the true one. Only the nearest neighbours are listed, so longer bonds may be left out."], "on_the_method": {"known_error": "This sort of defect wasn't checked systematically, but donors' levels deeper than 0.1 eV were 0.4 eV from measured ones on average, and anion vacancies' 0.6 eV; formation energies were 0.5 eV off for Schottky and Frenkel pairs, nearly all in halides, and a like calculation of neutral oxygen vacancies was 0.8 eV off."}}, "run_times": {"this_property": ["Our DFT code, r²SCAN single point, 2 runs (12 atoms): 8 s (36 k-points) and 26 s (5×5×5 k-mesh) on 4 vCPUs.", "Our DFT code, r²SCAN single point with band energies, 3 runs (12 atoms, 72 k-points): from 17 s (bands at 4 k-points) to 1.8 min (bands at 76 k-points) on 4 vCPUs (Intel Xeon), summing to 2.4 min.", "Our DFT code, HSE06 single point with band energies, 2 runs (12 atoms, 60 k-points): 3.6 min (bands at 2 k-points) and 4.6 min (bands at 5 k-points) on 16 vCPUs (AMD EPYC).", "Our DFT code, HSE06 single point (12 atoms, 60 k-points): 3.1 min on 16 vCPUs (AMD EPYC).", "Our DFT code, r²SCAN single point with band energies (12 atoms, 64 k-points, bands at 4 k-points): 22 s on 4 vCPUs (AMD EPYC).", "Our DFT code, r²SCAN DFPT permittivity and Born charges with their ground state (12 atoms, 3×3×3 k-mesh): 4.0 min on 16 vCPUs (AMD EPYC).", "Our DFT code, r²SCAN DFPT Γ-point phonons with their ground state (12 atoms, 3×3×3 k-mesh): 17 min on 16 vCPUs (AMD EPYC).", "pydefect, finite-size charge corrections, 29 runs: 2 to 3 s each on 4 vCPUs (AMD EPYC), summing to 72 s.", "Its runs, timed or not, include those on the perfect crystal, and any on an element, but not those behind its hull of competing phases."]}}